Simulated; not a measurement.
{"step": "Al(CH3)3Cl* + Rh(CO)2* → Al(CH3)2Cl* + Rh(CH3)(CO)2*", "face": "RhAl(110)", "about": "Part of a network of reactions for the thermal atomic layer deposition of RhAl on itself. The slab was cut from the crystal at rev-vdW-DF2's lattice (a = 2.990 Å), and is 6.4 Å thick, with its lowest 50% of atoms held and Al and Rh outermost. In rev-vdW-DF2 it had the lowest surface energy of 8 endings of 5 low-index faces that aren't polar, each in its smallest cell, at chemical potentials midway between those of the film's equilibria with its two neighbouring solids. In rev-vdW-DF2's tests of this slab with Cl, CO and an adatom, a finer k-mesh than the energies' moved an energy of adsorption by up to 0.04 eV (2.3%), a wider cell (where the site was the same) by 0.009 eV (0.5%), and more held layers by 0.06 eV (3.7%), where the percentages are of those energies' mean size.", "method": "Plane-wave PAW DFT in our DFT code. rev-vdW-DF2 made the structures and vibrations, from starts that learned potentials proposed, and r²SCAN+rVV10, optB88-vdW and RPBE are single points on those structures. optB88-vdW is close kin to rev-vdW-DF2, so their agreement shows little, and RPBE has no dispersion, so it binds large fragments too weakly. A star marks what is adsorbed. Each fragment is alone in its cell on a clean face, where a film that grows is crowded and rough. Energies are electronic, with no zero-point energy unless they say so. The slab is Al56Rh56, with its lowest 56 atoms held, in a cell of 1.77 nm² by 25 Å, with a dipole correction. Its k-mesh is 2×2 shifted for structures and 2×2 shifted for energies, which are extrapolated from a Gaussian smearing of 0.2 eV. Each energy had a search for lower electronic states. rev-vdW-DF2's also tested for a magnet, and the other methods have spin only where it found one. Wavenumbers are with the slab held still, so by the reduced mass the stretch of a bond to one of its atoms is too low, by up to about half where that atom is much the lighter. Reactants and products are each at their lowest found, and apart, from runs that aren't among those timed here. For a metal complex that any cycle doses, a whole silane, H2, O2, O3 and N2O, that is only among the forms in which it lands from the gas. Atoms count as bonded within 1.22 times the sum of their covalent radii plus 0.1 Å, and hollows of different stacking aren't told apart.", "search": "The learned potential PET-MAD began 18 scans and 40 guesses with the bonds half made, and refined the lowest, which it also tried at 24 other places. Another learned potential climbed from 32 copies of the lowest tops. DFT tried 1 of the lowest paths, and a lower one may exist. Moves between sites and conformers are taken to be faster than the step. One calculator jumped between all these structures, which is the likely cause of any warning on its trajectory's energy.", "known_errors": ["Against 15 barriers of small molecules on Ru, Rh, Ir and NiAl, derived from measurements (three are those of functionals that match molecular beams, one of them RPBE), the mean absolute error was 0.41 eV (46% of the mean size) in rev-vdW-DF2, 0.50 (55%) in r²SCAN+rVV10, 0.35 (39%) in optB88-vdW and 0.16 (18%) in RPBE. On average rev-vdW-DF2 put the 7 from the gas 0.56 eV (77%) too low, the 5 splittings on the surface 0.29 eV (31%) too low and the 3 recombinations 0.28 eV (22%) too high. In rev-vdW-DF2, 29 differences between them of over 0.2 eV (0.87 on average) were 58% off, and 86% had the right sign. So rev-vdW-DF2 missed our pass mark (0.2 eV and 25%, with differences under 50% off and 85% right in sign). RPBE met it. Trends between faces are barely tested. No measured case had a halogen, a precursor or a large ligand, or was on Mo or a silicide.", "In all 26 whole reactions that were checked against tabulated enthalpies (of metal halides, carbonyls and RuO₄), all four methods put the way from the gaseous precursor to the film too far uphill, by a mean 1.6 to 1.9 eV a molecule (47% to 57% of the mean size). Their spread doesn't show this error, and how it's shared among the steps is unknown.", "A random 162 steps were searched again on PET-MAD alone, about three times as hard and from another seed. In rev-vdW-DF2 its top was over 0.1 eV lower (about 14% of a typical barrier) in 24, and that much higher in 11. Only 10 of the lower ones were converged saddles that lead to the products, and those were at most 0.5 eV lower.", "As a test of the program alone, VASP made r²SCAN+rVV10 single points on the same structures for 1099 steps of smaller fragments without spin. Its barriers differed from our DFT code's by a mean 0.004 eV (0.6% of their mean size), and by at most 0.03."], "outcome": "The top is a saddle that was converged on DFT's forces, with a negative curvature along its mode. DFT relaxations from its two sides gave the structures before and after it. Those could stop at 0.05 eV/Å, so either may be a shelf and no true minimum.", "top_above_the_reactants_eV": {"rev-vdW-DF2": 0.71, "r²SCAN+rVV10": 0.9, "optB88-vdW": 0.58, "RPBE": 0.41, "range": "0.49 eV, 75% of their mean size (0.32 eV without RPBE)"}, "reaction_energy_eV": {"rev-vdW-DF2": -0.34, "r²SCAN+rVV10": -0.25, "optB88-vdW": -0.33, "RPBE": -0.43, "range": "0.18 eV, 53% of their mean size (0.09 eV without RPBE)", "signs": "agree"}, "rates": {"about": "By transition-state theory, at kT/h over the highest in free energy of the top and the two sides, with no tunnelling, diffusion or count of equivalent paths. Where two fragments meet, a constant is per site, and is to be multiplied by both coverages. The adsorbate's atoms vibrate harmonically on a rigid slab, with imaginary modes and those under 50 cm⁻¹ raised to that, which understates the entropy of what is loosely bound.", "°C": [200, 300, 400], "forward": {"rev-vdW-DF2_zero_point_change_to_the_top_eV": 0.0, "rev-vdW-DF2_prefactor_over_the_top_at_300_°C_per_s": "5.1e+13", "log10_rate_constant_per_s": {"rev-vdW-DF2": [6.1, 7.5, 8.4], "r²SCAN+rVV10": [4.1, 5.8, 7.0], "optB88-vdW": [7.5, 8.6, 9.4], "RPBE": [9.3, 10.1, 10.7], "range": [5.2, 4.3, 3.7], "range_without_RPBE": [3.4, 2.8, 2.4]}}, "backward": {"rev-vdW-DF2_zero_point_change_to_the_top_eV": -0.04, "rev-vdW-DF2_prefactor_over_the_top_at_300_°C_per_s": "3.8e+13", "log10_rate_constant_per_s": {"rev-vdW-DF2": [2.8, 4.7, 6.1], "r²SCAN+rVV10": [1.7, 3.8, 5.3], "optB88-vdW": [4.2, 5.9, 7.1], "RPBE": [5.0, 6.5, 7.6], "range": [3.3, 2.7, 2.3], "range_without_RPBE": [2.5, 2.1, 1.8]}}}, "in_rev-vdW-DF2": {"apart": {"Al(CH3)3Cl*": "Al to 2 Al and 1 Rh; C to 1 Al and 1 Rh; H to 1 Al; Cl to 1 Al and 2 Rh", "Rh(CO)2*": "Rh to 2 Al and 2 Rh; C to 1 Rh (×2)", "Al(CH3)2Cl*": "Al to 2 Al and 2 Rh; C to 1 Rh; Cl to 1 Al", "Rh(CH3)(CO)2*": "Rh to 2 Al and 2 Rh; C to 1 Rh (×2)"}, "along_the_path": {"before": {"eV_against_the_top_on_the_structures_mesh": -0.43, "parting_Al1–C2_Å": 2.0, "forming_C2–Rh15_Å": 2.76, "bonded": "Cl to 1 Al and 1 Rh; Rh to 2 Al and 2 Rh; C to 1 Rh (×2)"}, "top": {"eV_against_the_top_on_the_structures_mesh": 0.0, "parting_Al1–C2_Å": 3.5, "forming_C2–Rh15_Å": 2.14, "bonded": "Cl to 1 Rh; Rh to 2 Al and 2 Rh; C to 1 Rh (×2)"}, "after": {"eV_against_the_top_on_the_structures_mesh": -0.86, "parting_Al1–C2_Å": 4.57, "forming_C2–Rh15_Å": 2.14, "bonded": "Al to 1 Al and 2 Rh; Cl to 1 Rh; Rh to 2 Al and 2 Rh; C to 1 Rh (×2)"}}, "at_the_top": {"bonds_to_the_slab_Å": {"Cl14–Rh(s)": [2.6], "Rh15–Al(s)": [2.35, 2.54], "Rh15–Rh(s)": [2.79, 2.8], "C16–Rh(s)": [2.13], "C18–Rh(s)": [2.08]}, "own_bonds_Å": {"Al1–C6": 1.94, "Al1–C10": 1.95, "Al1–Cl14": 2.21, "C2–Rh15": 2.14, "Rh15–C16": 1.99, "C16–O17": 1.17, "Rh15–C18": 2.01, "C18–O19": 1.18}, "bader_charge_e": -1.12, "bader_charges_e": {"Al1": 2.23, "C2": -0.15, "C6": -0.74, "C10": -0.76, "Cl14": -0.77, "Rh15": -0.39, "C16": 0.82, "O17": -1.1, "C18": 0.81, "O19": -1.11}, "work_function_eV": {"clean": 5.02, "with_it": 4.81}, "d_band_centre_of_the_bonded_atoms_when_clean_eV": -1.62, "largest_move_of_a_slab_atom_Å": 0.18, "wavenumbers_cm-1": "62i 34 37 43 49 52 62 70 82 85 104 109 119 123 151 162 166 174 179 194 215 325 363 370 378 401 428 454 476 563 586 627 673 681 709 718 762 1091 1186 1189 1367 1385 1389 1393 1394 1399 1808 1839 2868 2926 2937 2993 2997 3008 3020 3028 3055", "structure_Å": "Al1 0.00 0.00 3.80; C2 3.48 0.08 3.38; H3 2.43 0.26 3.08; H4 3.71 0.68 4.27; H5 3.64 -0.99 3.56; C6 0.68 -1.20 5.17; H7 1.42 -0.70 5.81; H8 1.16 -2.08 4.72; H9 -0.15 -1.56 5.80; C10 -0.10 1.94 3.68; H11 0.83 2.39 3.31; H12 -0.93 2.29 3.04; H13 -0.26 2.34 4.70; Cl14 -1.40 -1.11 2.49; Rh15 4.65 0.78 1.73; C16 5.88 -0.75 2.08; O17 6.39 -1.36 2.95; C18 3.66 2.50 2.04; O19 3.31 3.18 2.93; Rh(s) -1.31 -0.86 -0.09; Al(s) 6.11 1.79 -0.08; Al(s) 3.48 -0.07 -0.12; Rh(s) 3.57 2.65 -0.04; Rh(s) 6.06 -0.88 -0.04"}}, "notes": ["Whatever has over nine atoms other than H is in a wider cell than the rest. Each energy is taken against its own cell's clean slab."], "doubts": ["Some of these results are doubtful; see the notes after them."], "notes_on_the_results": {"doubts": ["Al(CH3)3Cl* has a pose 0.47 eV lower in rev-vdW-DF2 that counts as broken, though its Al–C distance is only 2.76 Å, so its energy depends on where a bond is taken to end."]}, "run_times": ["a search for a fragment's poses with the learned potential PET-MAD (126 atoms): 999 s on 16 vCPUs (AMD EPYC).", "a search for a step's saddles with the learned potential PET-MAD (131 atoms): 3,238 s on 16 vCPUs (Intel Xeon).", "rev-vdW-DF2 search for a saddle and its ends in our DFT code, with the learned potential PET-MAD choosing the steps (131 atoms): 1,557 s on 16 vCPUs (Intel Xeon).", "rev-vdW-DF2 relaxation of a slab in our DFT code (112 atoms): 67 s on 16 vCPUs (AMD EPYC).", "rev-vdW-DF2 single point on a slab in our DFT code, with a search for lower electronic states, 3 runs (112 to 131 atoms): 44 to 496 s each on 16 vCPUs (AMD EPYC).", "r²SCAN+rVV10 single point on a slab in our DFT code, with a search for lower electronic states, 2 runs (112 to 131 atoms): 207 to 209 s each on 16 vCPUs (AMD EPYC).", "optB88-vdW single point on a slab in our DFT code, with a search for lower electronic states, 2 runs (112 to 131 atoms): 58 to 140 s each on 16 vCPUs (AMD EPYC).", "RPBE single point on a slab in our DFT code, with a search for lower electronic states, 2 runs (112 to 131 atoms): 39 to 45 s each on 16 vCPUs (AMD EPYC).", "searches for saddles and their ends with a learned potential, and not DFT (131 atoms): 39 s on one shared H100.", "rev-vdW-DF2 force constants of an adsorbate by finite differences in our DFT code, 4 runs (131 atoms): 596 to 1,139 s each on 16 vCPUs (AMD EPYC, Intel Xeon)."]}